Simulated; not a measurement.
{"formula": "NiPdPtGa", "space_group": "Pmmm", "property": "magnetic moments under pressure", "method": {"name": "r²SCAN, from cells of slightly less and more volume with the shape and atoms relaxed, at 0 K", "program": "dft", "known_error": "In our tests of r²SCAN on three strongly magnetic metals, the net moment's fall with pressure was within 12% of the measured one in two of them, but three times too small in YFe₂, and in 29 crystals whose d ln m/d ln V was 1 or more, another meta-GGA found no magnetic order in half, and typically differed by a factor of two in the rest."}, "notes": ["The values leave out spin–orbit coupling.", "The remaining notes are on the crystal's structure and ground state.", "r²SCAN can give a metal moments that are too large, or that the real one lacks, and can choose the wrong order."], "values": {"log_moment_slope_with_log_volume": 0.92, "hydrostatic_bulk_modulus_GPa": 200}, "structure": {"cell": {"a": 3.588, "b": 3.913, "c": 3.887}, "sites": [["Ni", "1a", 0, 0, 0], ["Pd", "1d", 0.5, 0, 0.5], ["Pt", "1f", 0.5, 0.5, 0], ["Ga", "1g", 0, 0.5, 0.5]], "relaxed_in": "r²SCAN", "starting_structure": "a calculated one from the Alexandria database"}, "ground_state": {"method": "r²SCAN", "program": "dft", "energy_above_hull_meV_per_atom": 59, "magnetic_order": "ferromagnetic"}, "notes_on_the_results": {"notes": ["With 2% less and more volume (steps of 0.02 in ln V), and the shape and atoms relaxed, in the same magnetic order, the pressure changes by +4.22 and −3.80 GPa, which is a bulk modulus of 200 GPa. Each 1% of volume changes a by 0.37%, b by 0.33% and c by 0.30%.", "The integral of the spin density's size, which is 0.28 μB per atom, changes by −1.90% when squeezed and by +1.80% when stretched, so d ln m/d ln V is 0.92. The net moment changes by −0.009 and +0.008 μB per formula unit."]}, "run_times": {"this_property": ["r²SCAN relaxation in a fixed cell, 6 runs (4 atoms, 3,744 k-points, spin-polarised, 1 step): 11 to 18 s each on 16 vCPUs (AMD EPYC), summing to 96 s."]}}